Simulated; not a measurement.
{"formula": "TaCo2Ru", "space_group": "P4/mmm", "property": "Mössbauer parameters", "of": {"nucleus": "99Ru"}, "method": {"name": "r²SCAN", "program": "dft", "known_error": "In our tests its isomer shifts missed 11 measured ones by 0.06 mm/s on average, of a range of 1.9."}, "notes": ["The parameters are for atoms at rest. Velocities are for the γ ray of 89.4 keV. The coupling is eQVzz, for the excited level's tabulated quadrupole moment Q of +231 mb (Stone, IAEA, INDC(NDS)-0833, 2021).", "The hyperfine field rests on the calculated magnetic order, leaves out its orbital and dipolar parts, which can be as large, and isn't given as a value. In our tests on two oxides, with parallel spins, it was 0.9 and 2.9 times the measured one.", "The isomer shift is against Ru metal, from the density at the nucleus by a straight line that is fitted to the measured shifts of 11 sites. Four of those are complex ions, which we calculated in salts of our own choice. We haven't compared this nucleus's calculated couplings with measured ones.", "Spin–orbit coupling is left out, which can move the gradients at and beside Ta. In our tests it moved some heavy elements' by next to nothing, and Bi's in Bi₂Se₃ by over half.", "The gradients are those of the magnetic state, whose order, uneven filling of the orbitals or slight distortion can give a site a gradient or an asymmetry that the structure's symmetry forbids.", "The remaining notes are on the crystal's structure and ground state.", "r²SCAN puts the magnetic metals Cr, Fe and Co too low in energy beside many of their compounds, so one that has been made can seem unstable, most of all where that element is among its competing phases.", "r²SCAN can give a metal moments that are too large, or that the real one lacks, and can choose the wrong order."], "structure": {"cell": {"a": 3.773, "c": 3.68}, "sites": [["Ta", "1a", 0, 0, 0], ["Co", "2e", 0, 0.5, 0.5], ["Ru", "1c", 0.5, 0.5, 0]], "relaxed_in": "r²SCAN", "starting_structure": "a calculated one from the Alexandria database"}, "values": {"sites": {"Ru": {"isomer_shift_mm_per_s": 0.03, "quadrupole_coupling_mm_per_s": -0.08, "Vzz_1e21_V_per_m2": -0.99, "asymmetry": 0, "Vzz_axis": "along c", "contact_hyperfine_field_T": null}}}, "ground_state": {"method": "r²SCAN", "program": "dft", "energy_above_hull_meV_per_atom": 61, "magnetic_order": "antiferromagnetic"}, "notes_on_the_results": {"notes": ["At Ru the calculation gives a contact hyperfine field of zero.", "By Löwdin's projections, Ru's d orbitals hold 7.42 electrons, and dxy + dx²−y² − (dxz + dyz)/2 − dz² is +0.01, with z along the axis of Vzz. These counts move charge from anions to cations, so they compare only between sites with like neighbours, and to about 0.03 electron. A positive imbalance makes Vzz more positive, but uneven p orbitals, which aren't counted, often outweigh it."]}, "run_times": {"this_property": ["r²SCAN single point with electric field gradients, 2 runs (8 atoms, spin-polarised): 26 s (1,728 k-points) and 44 s (3,600 k-points) on 16 vCPUs (AMD EPYC).", "r²SCAN single point (8 atoms, 1,944 k-points, spin-polarised): 37 s on 16 vCPUs (AMD EPYC).", "Together these used 29 vCPU-minutes."]}}